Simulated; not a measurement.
{"property": "binding of a point defect to a dislocation", "host": "SiC", "host_structure": "4H", "dislocation": "basal 30° Shockley partial", "burgers_vector": "1/3⟨1-100⟩, 1.78 Å long", "line": "⟨11-20⟩", "glide_plane": "(0001)", "core": "C core", "form": "glide set, with its core atoms paired along the line", "defect": "interstitial O", "series": ["Interstitials at the basal 30° Shockley partial (C core) in 4H-SiC, by defect", "Interstitial O at the dislocations of 4H-SiC, by dislocation"], "definition": "The defect's energy in the perfect crystal less that at its best place found at the core, each over the same cell without it, so that a positive value means attraction. The defect is defined by the atoms added and removed, and may take any shape. The main value has the Fermi level at the middle of each method's own gap, and on each side the charge that HSE06 makes stable there, among those found. The cores' own bands keep their filling.", "cell": "A periodic cell of 896 atoms, 12.3 Å long along the line, has two straight dislocations of opposite sign, joined by a ribbon of single Shockley stacking fault. Each lies 17 Å from the nearest other, and the cell was strained to cancel its mean stress, except along the line. The two cores are chemically unlike. One dislocation takes the defect.", "method": "Plane-wave PAW DFT in our DFT code, at 0 K, with no vibrations or spin–orbit coupling. Every run has a cutoff of 330 eV (the middle of its fade, and below the program's default for many elements) and Gaussian smearing of 0.01 eV. r²SCAN relaxed the structures, at its own lattice. The values in HSE06 and a dielectric-dependent r²SCAN hybrid (15.1% exact exchange, which is 1/ε∞ in r²SCAN) are single points on those. Each supercell's energy follows our DFT code's search for lower electronic states, magnetic ones included. The reference is a perfect supercell of 896 atoms with the same length along the line. Forces are under 0.02 eV/Å, at the k-point (¼, ¼, ¼). Charged cells have Kumagai and Oba's correction, with r²SCAN's static permittivity (a mean of 10.0), and the two cells are aligned by the potential at the atoms farthest from the cores. A charge counts only where our own test finds its carriers bound to the defect, and not spread through the cell or along a core. A carrier that only a hybrid's own relaxation would trap is missed.", "search": "At the core the learned potential PET-MAD made 96 relaxations, from unlike hollows and other places and from random leaps. At each charge of the main search another learned potential relaxed 76 starts. In 216 more in all, the interstitial had changed places with a near atom. DFT relaxed 27 structures: the lowest of those, and at other charges its own lowest and some with a bond opened. The perfect crystal was searched likewise, with 17 in DFT.", "known_errors": "This kind of calculation missed its small check against measurements. In Si, r²SCAN binds neutral O 44% and neutral B 90% more strongly than measured, and neutral Au 53% more weakly, though measurements average over sites. A weaker check of sites, mostly against images of nitride alloys, passed with 9 of 10: in eight cases in GaN, AlN and diamond (four from one experiment) r²SCAN puts the solute on the observed side of the core, as its size alone would, and in GaN it picks the dislocation that gathers more Al, but not the one that gathers more Mg. Binding energies in other hosts, and the charge levels, are unchecked. In 15 repeats, a cell with 1.8 times the atoms changed r²SCAN's binding by 0.025 eV (3%) on average, and by up to 0.08 eV (20%) for a charged dopant in GaAs. In 5, a longer line changed it by 0.016 eV (1%) on average. In 29 random cases, two searches from different seeds, one twice as wide and neither with exchanges of atoms, gave main values within 0.05 eV in 25. For a vacancy and an interstitial in SiC they differed by 0.6 and 0.7 eV (19 and 66%). In 6 cases the energy at some charge differed by over 0.1 eV, so the other charges and the levels are less sure. On 67 bindings in 14 semiconductors, r²SCAN in VASP differed by 0.024 eV (2%) on average, and at most by 0.18 eV (43%), for Cu in InP. That leaves out five in which VASP ended in another spin state, and those in which it gave no value. In 58 tests of r²SCAN, PBEsol and RPBE on small cells, these settings gave forces within 0.5% of those at 600 eV with the default cores.", "doubts": ["Some of these results are doubtful; see the notes after them."], "charge": {"at_the_core": 1, "in_the_perfect_crystal": 0}, "binding_energy_eV": {"r²SCAN": 3.36, "HSE06": 3.29, "dielectric-dependent r²SCAN hybrid": 3.45}, "agreement": "All find attraction. They span 0.16 eV, or 5% of their mean size.", "by_charge": {"+2": {"r²SCAN at the core": "3 Si at 1.81–1.83 Å, 0.0 μB", "r²SCAN in the perfect crystal": "leaves holes in a band"}, "+1": {"r²SCAN at the core": "3 Si at 1.81–1.82 Å, 1.0 μB", "r²SCAN in the perfect crystal": "1 C + 2 Si at 1.39–1.77 Å, 1.0 μB", "binding_eV": {"r²SCAN": 4.55, "HSE06": 4.45}}, "0": {"r²SCAN at the core": "3 Si at 1.75–1.95 Å, 0.0 μB", "r²SCAN in the perfect crystal": "1 C + 1 Si at 1.41–1.59 Å, 0.0 μB", "binding_eV": {"r²SCAN": 2.75}}, "−1": {"r²SCAN at the core": "2 Si at 1.67–1.71 Å, 1.0 μB", "r²SCAN in the perfect crystal": "3 Si + 1 C at 1.72–2.09 Å, 1.0 μB, and metastable, as freeing carriers to a band gains 0.77 eV"}, "−2": {"r²SCAN at the core": "2 Si at 1.74–1.75 Å, 0.0 μB", "r²SCAN in the perfect crystal": "4 Si at 1.77–1.79 Å, 0.0 μB", "binding_eV": {"r²SCAN": 3.65, "HSE06": 3.56}}}, "charge_levels": {"about": "Transitions between the charges that count, in eV above the perfect crystal's valence edge, so with no shallow, hydrogen-like ones. HSE06 has only the charges that r²SCAN makes stable, or nearly so, in or near its gap, at the core or in the crystal. The core's are given only within the window in which the clean core stays neutral, as judged by the clean array's bands and by opening a bond to trap two carriers. Here it's narrowed by a deeper trap, which separate runs found by relaxing a guest's charged form without the guest.", "r²SCAN": {"crystal's_gap": 2.61, "in_the_perfect_crystal": {"+1/0": 0.11, "0/−2": 2.03}, "window": [0.44, 1.7], "at_the_core": {"+2/+1": 0.92}, "binding_eV_with_the_Fermi_level_at_the_window's_ends": [4.7, 2.99]}, "HSE06": {"crystal's_gap": 3.14, "in_the_perfect_crystal": {"+1/0": 0.41, "0/−2": 2.5}, "window": [0.46, 2.39], "at_the_core": {"+2/+1": 1.32, "+1/−2": 2.1}, "binding_eV_with_the_Fermi_level_at_the_window's_ends": [5.26, 3.34]}}, "by_place": {"about": "r²SCAN's binding at each unlike place that it relaxed, with the charge 0 there and in the perfect crystal.", "columns": ["x from the core's middle (Å)", "y", "the clean site's volume (% over the crystal's)", "nearest atoms", "binding (eV)"], "rows": [[0.1, -0.6, 0.7, "3 Si at 1.75–1.95 Å", 2.75], [0.0, -0.5, 0.8, "3 Si at 1.81–1.83 Å", 2.73], [0.0, -0.5, 0.8, "3 Si at 1.80–1.84 Å", 2.53], [-0.3, -0.4, 2.7, "2 Si at 1.65–1.70 Å", 2.51], [0.1, 0.0, 2.5, "2 Si at 1.65–1.69 Å", 2.49], [-0.6, 1.8, 5.7, "1 C + 1 Si at 1.44–1.62 Å", 2.21], [0.4, -0.5, 1.9, "2 Si + 1 C at 1.64–1.87 Å", 1.81]]}, "structures_in_r²SCAN": {"about": "Of the main states. Atoms are given in Å from the guest, with z along the line, and at the core y normal to (0001). The crystal's nearest neighbours are 1.89 Å apart. An interstitial's clean site is the six nearest atoms of the clean cell. A Löwdin charge depends on its basis, and suits only a comparison of the two places.", "clean_core": {"period_ang": 6.16, "in_6.16_ang_of_line": {"rings_of_3_4_5_or_7_atoms": {"5": 3}, "atoms_without_their_four_usual_neighbours": {"C bonded to 1 C and 3 Si": 2}}, "shortest_and_longest_bonds_ang": {"Si–C": [1.81, 1.98], "C–C": [1.74, 1.74]}, "least_and_greatest_bond_angle_deg": [89, 128]}, "at_the_core": {"ang_from_the_core's_middle": 0.5, "side": "the extra half-plane's (compressed)", "clean_site's_Voronoi_volume_percent_over_the_crystal's": 0.8, "electron's_potential_energy_at_the_clean_site_over_the_far_atoms'_eV": -0.2, "nearest_atoms": "3 Si at 1.81–1.82 Å", "host_atoms_that_moved_over_0.3_bonds": 4, "Lowdin_charge_e": -0.73, "moment_added_to_the_cell_muB": 1.0, "charge_correction_eV": 0.07, "atoms": ["O 0.00 0.00 0.00", "Si -1.61 0.78 0.28", "Si 1.61 0.79 -0.31", "Si 0.02 -1.82 0.01", "C 2.45 0.16 1.27", "C -2.49 0.15 -1.21", "C 0.87 -2.31 -1.57", "C -1.72 -2.37 0.13", "C 0.89 -2.36 1.53", "C -1.35 2.61 0.63", "C 1.39 2.65 -0.58", "C -2.53 0.14 1.69", "C 2.49 0.17 -1.82", "Si -1.61 0.81 -2.66", "Si 1.55 0.78 2.84", "C -0.10 0.03 3.34", "C -0.07 0.15 -3.39"]}, "in_the_perfect_crystal": {"nearest_atoms": "1 C + 1 Si at 1.41–1.59 Å", "host_atoms_that_moved_over_0.3_bonds": 0, "Lowdin_charge_e": -0.57, "moment_added_to_the_cell_muB": 0.0, "relaxation_volume_from_the_cell's_pressure_ang3": 10.0, "atoms": ["O 0.00 0.00 0.00", "C 0.30 1.28 0.51", "Si 0.24 -1.52 0.42", "Si -0.63 1.56 -1.09", "C -0.66 -1.92 -1.15", "Si 2.11 1.55 0.48", "Si -0.64 1.55 2.07", "C 0.25 0.81 -2.59", "C -2.37 0.81 -1.08", "C -0.62 -1.81 2.02", "C 2.06 -1.81 0.47", "Si -2.37 -1.11 -1.09", "Si 0.25 -1.11 -2.60", "C -2.37 0.81 2.00", "C 2.92 0.81 -1.05", "Si -2.38 -1.10 1.99", "Si 2.92 -1.10 -1.06"]}}, "notes_on_the_results": {"doubts": ["Atoms over two bonds from the defect moved by up to 1.3 Å, so the core has shifted or been rebuilt, and the value holds for one defect in each 12 Å of line."]}, "run_times": ["r²SCAN relaxation of the host alone in the dipole's cell, with a search for lower electronic states, in our DFT code (896 atoms): 552 s on 32 vCPUs (AMD EPYC).", "a search of a defect's sites and shapes, with the learned potential PET-MAD, 2 runs (896 atoms): 447 to 497 s each on 16 vCPUs (AMD EPYC).", "r²SCAN relaxation of the defect in the dipole's cell, with a search for lower electronic states, in our DFT code, 27 runs (897 atoms): 32 to 122 s each on one H100.", "relaxations with a learned potential, and not DFT, 17 runs (897 atoms): 12 to 39 s each on one shared H100.", "r²SCAN relaxation of the host after the guest has left, in the dipole's cell, with a search for lower electronic states, in our DFT code, 8 runs (896 atoms): 42 to 62 s each on one H100.", "HSE06 single point of the defect in the dipole's cell, with a search for lower electronic states, in our DFT code, 3 runs (897 atoms): 61 to 68 s each on one H100.", "HSE06 single point of the host alone in the dipole's cell, with a search for lower electronic states, in our DFT code (896 atoms): 57 s on one H200.", "r²SCAN relaxation of carriers that the clean core traps, in the dipole's cell, with a search for lower electronic states, in our DFT code, 2 runs (896 atoms): 652 to 792 s each on 32 vCPUs (AMD EPYC).", "HSE06 single point of carriers that the clean core traps, in the dipole's cell, with a search for lower electronic states, in our DFT code (896 atoms): 57 s on one H200.", "dielectric-dependent r²SCAN hybrid single point of the defect in the dipole's cell, with a search for lower electronic states, in our DFT code (897 atoms): 86 s on one H100.", "dielectric-dependent r²SCAN hybrid single point of the host alone in the dipole's cell, with a search for lower electronic states, in our DFT code (896 atoms): 78 s on one H200.", "r²SCAN relaxation of the host alone in the perfect supercell, with a search for lower electronic states, in our DFT code (896 atoms): 455 s on 32 vCPUs (AMD EPYC).", "r²SCAN relaxation of the defect in the perfect supercell, with a search for lower electronic states, in our DFT code, 17 runs (897 atoms): 34 to 181 s each on one H100.", "HSE06 single point of the defect in the perfect supercell, with a search for lower electronic states, in our DFT code, 3 runs (897 atoms): 69 to 73 s each on one H100.", "HSE06 single point of the host alone in the perfect supercell, with a search for lower electronic states, in our DFT code (896 atoms): 61 s on one H200.", "dielectric-dependent r²SCAN hybrid single point of the defect in the perfect supercell, with a search for lower electronic states, in our DFT code (897 atoms): 88 s on one H100.", "dielectric-dependent r²SCAN hybrid single point of the host alone in the perfect supercell, with a search for lower electronic states, in our DFT code (896 atoms): 88 s on one H100."]}